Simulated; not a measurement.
{"formula": "ScFe4Ga8", "space_group": "I4/mmm", "property": "magnetic ground state among collinear orders", "method": {"name": "r²SCAN", "program": "dft", "known_error": "On metals of V to Ni other than oxides and halides in our tests, it told rightly whether a magnet has a net moment or is an antiferromagnet in 82 of 96, made strong magnets' net moments 14% too large on average, and gave moments to 13 of 22 that have no magnetic order. Its competing phases and elements may have used any of our builds. Put on one zero, their energies agreed within 0.13 meV per atom in nine of ten, but about one magnetic run in fifty ended in another state."}, "notes": ["The moments are spins alone, and a site's is that within a sphere whose radius is about 0.4 of its atom's shortest bond.", "A label such as Ga1 counts that element's sites, in the structure's order.", "Moments that are too large can reverse the polarisation's sign, as they do in iron.", "r²SCAN puts the magnetic metals Cr, Fe and Co too low in energy beside many of their compounds, so one that has been made can seem unstable, most of all where that element is among its competing phases.", "In our tests r²SCAN made most magnetic metals' net moments too large, a few by over half. A weak moment can be several times too large, and even a large one may not be real."], "caution": "Some of these results are doubtful; see the notes after them.", "structure": {"cell": {"a": 8.594, "c": 5.073}, "sites": [["Sc", "2a", 0, 0, 0], ["Fe", "8f", 0.25, 0.25, 0.25], ["Ga", "8i", 0.3303, 0, 0], ["Ga", "8j", 0.277, 0.5, 0]], "relaxed_in": "r²SCAN", "starting_structure": "a calculated one from the Alexandria database"}, "values": {"magnetic_order": "ferromagnetic", "kind_of_order_is_decided_in_this_method": true, "net_moment_μB_per_formula_unit": 8.24, "magnetisation_T": 0.51, "site_moments_μB": {"Sc": -0.12, "Fe": 2.27, "Ga1": -0.03, "Ga2": -0.05}, "spin_polarisation_at_fermi_level_percent": -35, "list_of_orders": [{"order": "parallel spins", "energy_meV_per_magnetic_atom": 0}, {"order": "spins opposed in none of the Fe–Fe pairs at 2.54 Å, 1/4 at 4.30 Å and half at 6.08 Å", "energy_meV_per_magnetic_atom": 13.0}, {"order": "spins opposed in none of the Fe–Fe pairs at 2.54 Å, half at 4.30 Å and half at 6.08 Å", "energy_meV_per_magnetic_atom": 19.5}, {"order": "spins opposed in none of the Fe–Fe pairs at 2.54 Å, half at 4.30 Å and all at 6.08 Å", "energy_meV_per_magnetic_atom": 26}, {"order": "spins opposed in all of the Fe–Fe pairs at 2.54 Å, all at 4.30 Å and none at 6.08 Å", "energy_meV_per_magnetic_atom": 197}]}, "ground_state": {"method": "r²SCAN", "program": "dft", "energy_above_hull_meV_per_atom": 38}, "notes_on_the_results": {"notes": ["By their coarse meshes of k-points, the list's energies can be several meV off.", "The polarisation is averaged over about 0.1 eV, and is negative since it favours the minority spin.", "This is the lowest state found from 16 collinear starts. The list's distances and energies, per Fe, are from rougher runs with fewer k-points, on the structure relaxed from parallel spins. With the two compared states relaxed and with the full k-points, the best other state of short period (spins opposed in none of the pairs at 2.54 Å, half at 4.30 Å and all at 6.08 Å) lies 15.4 meV per Fe higher. An order that turns over less often, as with two layers up and two down, or unevenly, as with one spin in four, lies closer to parallel spins, at +9.8 meV per Fe with the full k-points, but isn't counted as the best other state. The list leaves out further states, from +41 up.", "The best other state, which lay at +26 meV per Fe in the rougher runs, has relaxed into a structure that differs from the ground state's by a strain of up to 1.3% and shifts of up to 0.11 Å. A start with parallel spins that is relaxed from there reaches no clearly lower form."]}}